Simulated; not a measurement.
{"formula": "Er5Sb3", "space_group": "P6_3/mcm", "property": "Bader charges", "method": {"name": "r²SCAN+rVV10, with Bader's analysis of the density", "program": "our DFT code", "known_error": "In our tests on ten compounds of lanthanides with 4f in the core, our DFT code's charge on the lanthanide was 0.03 to 0.08 e higher than VASP's, and no other element's differed by more."}, "notes": ["A Bader charge is not an oxidation state: in a salt it's usually smaller, and in an alloy it also counts how the atoms share the space.", "Our own script averages the atoms' charges, and gives any maximum of the density on a bond between two like atoms of a non-metal or metalloid to those atoms.", "Electrons between the atoms, as in an electride, count as an atom's unless the density has a maximum there.", "The values leave out spin–orbit coupling.", "The remaining notes are on the crystal's structure and ground state.", "Er is calculated as trivalent, with its 4f electrons held in the core, so their moment and levels are left out. Its PAW file is pslibrary's, regenerated with an added f projector that was set by agreement with VASP.", "The ground state's values with spin–orbit coupling are our DFT code's without it, plus the changes that VASP finds in r²SCAN, since our DFT code can't add it with our PAW files that hold 4f electrons in the core."], "caution": "The crystal's structure or ground state is in some doubt; see the notes after the results.", "structure": {"cell": {"a": 8.823, "c": 6.177}, "sites": [["Er", "4d", "1/3", "2/3", 0], ["Er", "6g", 0.2471, 0, 0.25], ["Sb", "6g", 0.6118, 0, 0.25]], "relaxed_in": "r²SCAN+rVV10", "starting_structure": "a calculated one from the Materials Project"}, "values": {"mean_charges_e": {"Er": 1.18, "Sb": -1.96}, "mean_basin_volumes_Å3": {"Er": 20.0, "Sb": 36.1}}, "ground_state": {"method": "r²SCAN+rVV10", "program": "our DFT code", "energy_above_hull_meV_per_atom": 0, "magnetic_order_without_4f_moments": "ferromagnetic", "kind_of_order_is_decided_in_this_method": false}, "notes_on_the_results": {"notes": ["The remaining notes are on the crystal's structure and ground state.", "The magnetic order is undecided, since a rougher run with opposed spins, which are slight within the atomic spheres, ended near or below parallel spins and wasn't followed up. DFT often gives a metal weak moments, outside its 4f shells, that the real one lacks, so this one's may not be real."]}, "run_times": {"this_property": ["Our DFT code, r²SCAN+rVV10 single point with Bader charges (16 atoms, 288 k-points, spin-polarised): 59 s on 16 vCPUs (AMD EPYC)."]}}